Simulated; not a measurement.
{"formula": "CeAcTaN4", "space_group": "Cmcm", "property": "relaxed structure and formation energy", "method": {"name": "r²SCAN", "program": "dft", "known_error": "On compounds other than oxides and halides in our tests, it missed measured formation enthalpies by 0.06 eV per atom and volumes by 1.6% on average."}, "notes": ["A learned potential took the relaxation's first steps, and DFT finished it. No distortion of lower symmetry was looked for, except any that an order of spins or orbitals brings, so the crystal may be unstable against one.", "The values with spin–orbit coupling rest on a further run, with no atom moved. All the others leave it out.", "The hull is built from a list of measured and predicted phases of these elements, in the same method. Most of those were relaxed by a learned potential and then loosely by DFT, which in a few left the potential's cell as it was.", "In our tests the cohesive energies of 22 transition metals missed by 0.4 eV per atom on average, and a compound carries its elements' errors in proportion.", "A label such as N1 counts that element's sites, in the structure's order.", "The formation energy is relative to fcc Ce, fcc Ac, bcc Ta and N₂ molecules.", "Our list of phases has no other structure of this formula, so none was compared.", "Actinium has no stable isotope, so this crystal is radioactive.", "With spin–orbit coupling a gap in r²SCAN is usually too narrow, so it needn't be nearer the real one than the gap without."], "caution": "Some of these results are doubtful; see the notes after them.", "values": {"formation_energy_eV_per_atom": -1.492, "energy_above_hull_meV_per_atom": 53, "cohesive_energy_eV_per_atom": 6.44, "band_gap_eV": 0.59, "gap_is_direct": true, "least_direct_gap_eV": 0.59, "density_g_per_cm3": 9.39, "volume_Å3_per_atom": 15.26, "magnetic_order": "none", "formation_energy_with_spin_orbit_eV_per_atom": -1.49, "band_gap_with_spin_orbit_eV": 0.48, "least_direct_gap_with_spin_orbit_eV": 0.48, "dimensions_of_bonding": 3, "is_polar": false, "nearest_neighbours_Å": {"Ta–N": 1.92, "Ce–N": 2.08, "Ac–N": 2.52}, "neighbours": {"Ce": "9 N (1 at 2.08 and 8 at 2.79 to 2.94 Å), 4 Ta (2 at 3.34 and 2 at 3.57 Å), 7 Ac (1 at 3.75, 2 at 3.95 and 4 at 4.06 Å) and 2 Ce at 3.92 Å", "Ac": "9 N at 2.52 to 2.93 Å, 4 Ta (2 at 3.33 and 2 at 3.50 Å), 7 Ce (1 at 3.75, 2 at 3.95 and 4 at 4.06 Å) and 2 Ac at 4.02 Å", "Ta": "6 N (1 at 1.92, 4 at 2.04 and 1 at 2.66 Å), 4 Ac (2 at 3.33 and 2 at 3.50 Å) and 4 Ce (2 at 3.34 and 2 at 3.57 Å)", "N1": "1 Ta at 1.92 Å, 3 Ac (1 at 2.52 and 2 at 2.90 Å) and 2 Ce at 2.87 Å", "N2": "3 Ce (1 at 2.08 and 2 at 2.94 Å), 1 Ta at 2.66 Å and 2 Ac at 2.93 Å", "N3": "2 Ta at 2.04 Å (180° apart), 2 Ac at 2.74 Å and 2 Ce at 2.79 Å"}, "lowest_mixture_of_other_formulas": [{"formula": "Ac3Ta2N6", "space_group": "I4/mmm", "share_of_atoms": 0.524, "formation_energy_eV_per_atom": -1.571, "structure_is_by_analogy": true}, {"formula": "CeTaN3", "space_group": "Pnma", "share_of_atoms": 0.238, "formation_energy_eV_per_atom": -1.554, "structure_is_from": "our own calculations"}, {"formula": "Ce3N4", "space_group": "R-3m", "share_of_atoms": 0.222, "formation_energy_eV_per_atom": -1.582, "structure_is_by_analogy": true}, {"formula": "N2", "space_group": "Pa-3", "share_of_atoms": 0.016, "formation_energy_eV_per_atom": -0.016, "structure_is_from": "the Materials Project"}], "energy_above_that_mixture_meV_per_atom": 53}, "structure": {"cell": {"a": 5.717, "b": 12.938, "c": 5.777}, "sites": [["Ce", "4c", 0, 0.1024, 0.25], ["Ac", "4c", 0, 0.392, 0.25], ["Ta", "4c", 0, 0.7355, 0.25], ["N", "4c", 0, 0.5868, 0.25], ["N", "4c", 0, 0.9415, 0.25], ["N", "8d", 0.25, 0.25, 0]], "relaxed_in": "r²SCAN", "before_relaxation": {"source": "a calculated one from the Alexandria database", "space_group": "Cmcm", "cell": {"a": 5.748, "b": 12.939, "c": 5.807}, "sites": [["Ce", "4c", 0, 0.1031, 0.25], ["Ac", "4c", 0, 0.3918, 0.25], ["Ta", "4c", 0, 0.7364, 0.25], ["N", "4c", 0, 0.5859, 0.25], ["N", "4c", 0, 0.9404, 0.25], ["N", "8d", 0.25, 0.25, 0]]}}, "notes_on_the_results": {"notes": ["With a gap as narrow as this crystal's, r²SCAN can put the wrong valley lowest, as it does in Ge.", "Through its 9 N, Ce shares faces with 5 Ac and 4 Ta, edges with 2 Ce and 2 Ac, and corners with 8 Ce and 1 Ta. Through its 9 N, Ac shares faces with 5 Ce and 4 Ta, edges with 2 Ce and 2 Ac, and corners with 8 Ac and 1 Ta. Through its 6 N, Ta shares faces with 4 Ce and 4 Ac, and corners with 1 Ce, 1 Ac and 4 Ta (Ta–N–Ta 180°).", "No moments survive from a start with parallel spins.", "The band gap is direct, at the zone-boundary point k = (0, 1, 0). Here k is in the reciprocal axes of the conventional cell.", "At its size, the gap in r²SCAN is typically 20 to 40% too narrow, by our tests, and can be under half the real one."]}, "run_times": {"relaxation_and_ground_state": ["The learned potential PET-MAD, first guess at the structure, which DFT may not use (14 atoms): 18 s on 4 vCPUs (AMD EPYC).", "r²SCAN single point, 4 runs (14 atoms): from 37 s (75 k-points) to 92 s (48 k-points, spin-polarised) on 4 vCPUs (Intel Xeon), summing to 4.7 min.", "r²SCAN relaxation (14 atoms, 96 k-points, 11 steps): 56 s on 16 vCPUs (Intel Xeon).", "r²SCAN single point with band energies (14 atoms, 120 k-points, bands at 127 k-points): 21 s on 16 vCPUs (Intel Xeon).", "r²SCAN single point with band energies (14 atoms, 120 k-points, bands at 12 k-points): 50 s on 4 vCPUs (Intel Xeon).", "r²SCAN+SOC single point with band energies, 2 runs (14 atoms, 75 k-points): 59 s (bands at 9 k-points) and 6.5 min (with a search for the band edges over many further k-points) on 16 vCPUs (Intel Xeon).", "Together these used 2.7 vCPU-hours."]}}